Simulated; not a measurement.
{"formula": "Be5Te3Se2", "space_group": "I-4m2", "property": "electronic permittivity and Born charges", "method": {"name": "HSE06 perturbation theory, with the ions held, on the structure from r²SCAN", "program": "dft", "known_error": "In our tests of HSE06 on 19 crystals without moments, the electronic permittivity was typically 2% from the measured one, and at worst 35% too low."}, "notes": ["Those differ slightly, which adds to the error of any difference between the runs, and can by itself fail a check.", "The indices and the reflectance, at normal incidence, hold well below the gap and above the vibrations, and the polarisability is by Clausius and Mossotti's relation. A single permittivity is a mean over directions, and the single index and the reflectance follow from the mean electronic permittivity. The principal indices are listed lowest first, and the birefringence is their spread.", "Tensors have x along a and y in the plane of a and b, and a Born tensor is that of the atom at its site's listed position, with a row for each direction of the field. An element's sites are numbered in the structure's order.", "The structure's stability wasn't tested in HSE06.", "The values leave out spin–orbit coupling.", "The remaining notes are on the crystal's structure and ground state.", "The gap in r²SCAN is typically 20 to 30% too narrow, by our tests.", "With spin–orbit coupling a gap in r²SCAN is usually too narrow, so it needn't be nearer the real one than the gap without."], "caution": "Some of these results are doubtful; see the notes after them.", "structure": {"cell": {"a": 3.871, "c": 27.197}, "sites": [["Be", "2a", 0, 0, 0], ["Be", "4e", 0, 0, 0.1968], ["Be", "4e", 0, 0, 0.4098], ["Te", "2c", 0, 0.5, 0.25], ["Te", "4f", 0, 0.5, 0.6437], ["Se", "4f", 0, 0.5, 0.0451]], "relaxed_in": "r²SCAN", "starting_structure": "a calculated one, made by putting other elements into a structure from the Materials Project or the Crystallography Open Database and relaxing it with the learned potential PET-OMat"}, "values": {"electronic_permittivity": 6.31, "refractive_index": 2.51, "principal_refractive_indices": [2.508, 2.513, 2.513], "birefringence": 0.005, "reflectance_below_the_gap": 0.185, "electronic_polarisability_Å3_per_formula_unit": 31.1, "electronic_permittivity_tensor": [[6.32, 0, 0], [0, 6.32, 0], [0, 0, 6.29]], "born_charges_e": [{"site": "Be1", "mean": 1.82, "tensor": [[1.86, 0, 0], [0, 1.86, 0], [0, 0, 1.73]]}, {"site": "Be2", "mean": 1.29, "tensor": [[1.25, 0, 0], [0, 1.28, 0], [0, 0, 1.35]]}, {"site": "Be3", "mean": 1.57, "tensor": [[1.49, 0, 0], [0, 1.65, 0], [0, 0, 1.57]]}, {"site": "Te1", "mean": -1.28, "tensor": [[-1.25, 0, 0], [0, -1.25, 0], [0, 0, -1.34]]}, {"site": "Te2", "mean": -1.3, "tensor": [[-1.21, 0, 0], [0, -1.29, 0], [0, 0, -1.41]]}, {"site": "Se", "mean": -1.83, "tensor": [[-1.87, 0, 0], [0, -1.92, 0], [0, 0, -1.71]]}]}, "ground_state": {"method": "r²SCAN", "program": "dft", "energy_above_hull_meV_per_atom": 34, "magnetic_order": "none"}, "notes_on_the_results": {"notes": ["The field's k-mesh was a little too coarse. So HSE06's response is corrected by two thirds of the change that r²SCAN shows from that mesh to a converged one, since HSE06's electronic permittivity changed by about that share in our tests. Uncorrected, the mean electronic permittivity is 6.11."]}, "run_times": {"this_property": ["HSE06 single point (10 atoms, 25 k-points): 12 s on 16 vCPUs (AMD EPYC).", "HSE06 DFPT permittivity and Born charges with their ground state (10 atoms, 25 k-points): 6.2 min on 16 vCPUs (AMD EPYC).", "r²SCAN DFPT permittivity and Born charges with their ground state (10 atoms, 25 k-points): 58 s on 4 vCPUs (AMD EPYC).", "r²SCAN DFPT permittivity and Born charges with their ground state (10 atoms, 81 k-points, further k-points of its own for the field's response): 16 s on 16 vCPUs (AMD EPYC).", "Together these used 1.8 vCPU-hours."]}}